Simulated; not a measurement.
{"formula": "Sr2YCo2GaO7", "space_group": "Ima2", "property": "orbital make-up of the electronic states", "method": {"name": "r²SCAN+U (U = 2.3 eV on Co), with Löwdin's projections of the states", "program": "our DFT code", "known_error": "In our tests on eleven compounds of Cr to Ni, VASP's U, which acts on other orbitals than our DFT code's, gave the d states 1 to 9 points more of the valence edge, in one made the lowest empty state another band's, and moved the d states' centre up by up to 0.4 eV and the anion's p down by up to 0.6 in the five where those were compared, while another choice of orbitals often changes a share by 10 to 60% of itself."}, "notes": ["Our DFT code projects the states on free atoms' orbitals, made orthogonal by Löwdin's method, and our own script averages over energy, so counts and shares are approximate.", "A shell's centre is the mean energy of the middle 80% of its filled states, over all its element's atoms, and its marks are the means around their 10% and 90% points. Its count includes its share of the bonds, so a formally empty shell has one too.", "What a shell has below the lowest energy that is counted, as in the 2s bands of N, O and F, is left out, so its count can be short.", "Energies are from the valence-band top, and states are counted down to −12 eV, or −17 for Ga 4s. A shell may have gaps between its marks, so its centre is a mean and needn't be a level. Weight in a distant band can pull a mark far out, and the centre too.", "The U lowers the filled states of the shell that it acts on and raises the empty ones, so these figures depend on its size.", "The shares of the highest filled and the lowest empty state are means over any states that are degenerate with them. Those within 0.3 eV can differ, since a flatter band nearby can outweigh that state.", "The empty d shell of Sr is projected on for the shares, and not for the counts.", "The d shells of Sr and Y are wide enough to take in part of the neighbours' states, so their weight in the filled states can be too high.", "The remaining notes are on the crystal's structure and ground state.", "In our tests on oxides, the gap in r²SCAN with a U missed measured ones by 0.5 eV on average, and was about as often too wide as too narrow.", "r²SCAN+U can choose the wrong magnetic order, or give one to a crystal that really has none."], "caution": "Some of these results are doubtful; see the notes after them.", "structure": {"cell": {"a": 22.26, "b": 5.66, "c": 5.504}, "sites": [["Sr", "8c", 0.1513, 0.0262, 0], ["Y", "4a", 0, 0, 0.0134], ["Co", "8c", 0.0794, 0.5063, 0.0115], ["Ga", "4b", 0.25, 0.5743, 0.9738], ["O", "4b", 0.25, 0.6326, 0.6359], ["O", "8c", 0.0643, 0.2225, 0.2409], ["O", "8c", 0.0668, 0.7205, 0.2929], ["O", "8c", 0.1765, 0.0533, 0.5401]], "relaxed_in": "r²SCAN+U (U = 2.3 eV on Co)", "starting_structure": "a calculated one from the Materials Project"}, "values": {"filled_shells": {"Y 4d": {"electrons_per_atom": 1.2, "centre_eV": -3.73, "lower_mark_eV": -5.6, "upper_mark_eV": -1.8}, "Co 3d": {"electrons_per_atom": 7.2, "centre_eV": -3.23, "lower_mark_eV": -5.7, "upper_mark_eV": -0.7}, "Ga 4s": {"electrons_per_atom": 0.5, "centre_eV": -6.92, "lower_mark_eV": -8.6, "upper_mark_eV": -5.1}, "Ga 4p": {"electrons_per_atom": 0.8, "centre_eV": -4.54, "lower_mark_eV": -5.7, "upper_mark_eV": -3.0}, "O 2p": {"electrons_per_atom": 5.2, "centre_eV": -3.31, "lower_mark_eV": -5.5, "upper_mark_eV": -1.5}}, "shares_within_0.3_eV_of_the_valence_band_top_percent": {"O 2p": 49, "Co 3d": 45, "Y 4d": 1, "Sr 4d": 1, "the rest": 3}, "shares_within_0.3_eV_of_the_conduction_band_bottom_percent": {"Co 3d": 27, "Y 4d": 13, "Ga 4s": 9, "O 2p": 8, "Sr 4d": 2, "Ga 4p": 1, "the rest": 40}, "shares_of_the_highest_filled_state_percent": {"O 2p": 55, "Co 3d": 40, "Y 4d": 1, "Sr 4d": 1, "the rest": 3}, "shares_of_the_lowest_empty_state_percent": {"Co 3d": 12, "Ga 4s": 11, "O 2p": 7, "Y 4d": 5, "Sr 4d": 1, "the rest": 64}}, "ground_state": {"method": "r²SCAN+U", "program": "our DFT code", "energy_above_hull_meV_per_atom": 27, "magnetic_order": "antiferromagnetic"}, "notes_on_the_results": {"notes": ["The rest of the states lies in shells that aren't named, such as most elements' outer s, or in no orbital, as between the atoms. At the conduction-band bottom it is so large that the named shells are a poor description. Most metals' empty p shells aren't projected on, so their neighbours' counts and shares take in part of that weight.", "The remaining notes are on the crystal's structure and ground state.", "The crystal's relaxation began in space group P1 with 26 atoms in the primitive cell, and ended within 0.03 Å of the higher symmetry of space group Ima2.", "The electrons with a U may settle in several states, and this is the lowest that a search found in this cell."]}, "run_times": {"this_property": ["Our DFT code, r²SCAN+U single point with density of states, 2 runs (52 atoms, 75 k-points, 300-point k-mesh for the density of states, spin-polarised): 26 to 27 min each on 16 vCPUs (AMD EPYC).", "Of these, the runs added for the analysis of the shells (methods run: r²SCAN+U) used 7.0 vCPU-hours.", "Of these, the runs added for the analysis of the band edges (methods run: r²SCAN+U) used 7.2 vCPU-hours.", "A calculation may also rest on runs that weren't added for it."]}}